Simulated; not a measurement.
{"formula": "La2HgO4", "space_group": "C2/m", "property": "orbital make-up of the electronic states", "method": {"name": "r²SCAN, with Löwdin's projections of the states", "program": "our DFT code", "known_error": "In our tests on 61 crystals, our DFT code and VASP agreed within 0.05 eV on a centre and 1 point on a share nine times in ten, but another choice of orbitals often changes a share by 10 to 60% of itself, and typically moves a centre by 0.1 eV, or by 0.3 for an early metal's d and 0.7 for a metal's p."}, "notes": ["Our DFT code projects the states on free atoms' orbitals, made orthogonal by Löwdin's method, and our own script averages over energy, so counts and shares are approximate.", "A shell's centre is the mean energy of the middle 80% of its filled states, over all its element's atoms, and its marks are the means around their 10% and 90% points. Its count includes its share of the bonds, so a formally empty shell has one too.", "What a shell has below the lowest energy that is counted, as in the 2s bands of N, O and F, is left out, so its count can be short.", "Energies are from the valence-band top, and states are counted down to −12 eV, or −17 for Hg 5d. A shell may have gaps between its marks, so its centre is a mean and needn't be a level. Weight in a distant band can pull a mark far out, and the centre too.", "The shares of the highest filled and the lowest empty state are means over any states that are degenerate with them. Those within 0.3 eV can differ, since a flatter band nearby can outweigh that state.", "The d shell of La is wide enough to take in part of the neighbours' states, so its weight in the filled states can be too high.", "The f shell of La is empty in the free atom, so its count is mixed in from other states, and its weight in the filled states depends much on the projection.", "r²SCAN puts the empty f levels of La too low, so their share of the lowest empty states can be too high.", "These states are calculated without spin–orbit coupling, which would split Hg 5d.", "The remaining notes are on the crystal's structure and ground state.", "The gap in r²SCAN is typically 20 to 30% too narrow, by our tests."], "caution": "Some of these results are doubtful; see the notes after them.", "values": {"filled_shells": {"La 5d": {"electrons_per_atom": 1.2, "centre_eV": -1.86, "lower_mark_eV": -3.6, "upper_mark_eV": -0.7}, "La 4f": {"electrons_per_atom": 0.2, "centre_eV": -0.93, "lower_mark_eV": -2.4, "upper_mark_eV": -0.2}, "Hg 5d": {"electrons_per_atom": 9.6, "centre_eV": -6.14, "lower_mark_eV": -6.7, "upper_mark_eV": -4.4}, "O 2p": {"electrons_per_atom": 4.8, "centre_eV": -1.39, "lower_mark_eV": -3.4, "upper_mark_eV": -0.3}}, "shares_within_0.3_eV_of_the_valence_band_top_percent": {"O 2p": 87, "La 4f": 3, "La 5d": 3, "Hg 5d": 2, "the rest": 5}, "shares_within_0.3_eV_of_the_conduction_band_bottom_percent": {"O 2p": 28, "Hg 5d": 11, "La 5d": 6, "La 4f": 3, "the rest": 53}, "shares_of_the_highest_filled_state_percent": {"O 2p": 88, "La 4f": 3, "Hg 5d": 3, "La 5d": 1, "the rest": 6}, "shares_of_the_lowest_empty_state_percent": {"O 2p": 26, "Hg 5d": 12, "La 5d": 6, "La 4f": 3, "the rest": 53}}, "structure": {"cell": {"a": 14.101, "b": 3.917, "c": 10.386, "beta": 120.31}, "sites": [["La", "4i", 0.1196, 0, 0.4563], ["La", "4i", 0.3401, 0, 0.2017], ["Hg", "4i", 0.3839, 0, 0.8378], ["O", "4i", 0.081, 0, 0.6547], ["O", "4i", 0.2738, 0, 0.3915], ["O", "4i", 0.297, 0, 0.9395], ["O", "4i", 0.463, 0, 0.7256]], "relaxed_in": "r²SCAN", "starting_structure": "a calculated one from the Materials Project"}, "ground_state": {"method": "r²SCAN", "program": "our DFT code", "energy_above_hull_meV_per_atom": 0, "magnetic_order": "none"}, "notes_on_the_results": {"notes": ["The rest of the states lies in shells that aren't named, such as most elements' outer s, or in no orbital, as between the atoms. At the conduction-band bottom it is so large that the named shells are a poor description. Most metals' empty p shells aren't projected on, so their neighbours' counts and shares take in part of that weight."]}, "run_times": {"this_property": ["Our DFT code, r²SCAN single point with density of states (14 atoms, 7×7×7 k-mesh, 15×15×15 k-mesh for the density of states): 2.3 min on 16 vCPUs (Intel Xeon)."]}}